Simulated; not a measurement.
{"formula": "FeNi4", "space_group": "I4/m", "property": "plasma frequency and Fermi velocity", "method": {"name": "r²SCAN", "program": "The DFT code and BoltzTraP2 26.3.1", "known_error": "In our tests on 28 metals, its plasma frequencies missed the measured ones by 13% in the median and were mostly too high, most of all in the magnets Fe and FeSn, at 1.7 and 2.6 times the measured."}, "notes": ["BoltzTraP2 interpolated the bands from 1352 irreducible k-points. The sums over the Fermi surface are at 300 K, without spin–orbit coupling. The plasma frequency is Drude's, unscreened. All electrons are taken to have one mean free path λ, which isn't calculated. Correlations that make electrons heavier are left out.", "These are the figures of the magnetic order that is given, and can change much with that order.", "The remaining notes are on the crystal's structure and ground state.", "r²SCAN puts the magnetic metals Cr, Fe and Co too low in energy beside many of their compounds, so one that has been made can seem unstable, most of all where that element is among its competing phases.", "r²SCAN can give a metal moments that are too large, or that the real one lacks, and can choose the wrong order."], "values": {"plasma_frequency_eV": 6.11, "rms_fermi_velocity_1e5_m_per_s": 3.88, "resistivity_times_mean_free_path_1e-16_ohm_m2": 7.99, "lowest_plasma_frequency_eV": 6.06, "highest_plasma_frequency_eV": 6.13, "resistivity_times_mean_free_path_along_best_axis_1e-16_ohm_m2": 7.75, "resistivity_times_mean_free_path_along_worst_axis_1e-16_ohm_m2": 8.12, "spin_polarisation_of_current_percent": 74}, "structure": {"cell": {"a": 5.539, "c": 3.514}, "sites": [["Fe", "2a", 0, 0, 0], ["Ni", "8h", 0.1985, 0.3991, 0]], "relaxed_in": "r²SCAN", "starting_structure": "a calculated one from the Alexandria database"}, "ground_state": {"method": "r²SCAN", "program": "dft", "energy_above_hull_meV_per_atom": 44, "magnetic_order": "ferromagnetic"}, "notes_on_the_results": {"notes": ["The plasma frequency is 6.13 eV in the ab plane and 6.06 along c, with a root mean square of 6.11.", "The resistivity times λ is 8.12 × 10⁻¹⁶ Ω m² in the ab plane and 7.75 along c, with a harmonic mean of 7.99.", "The mean plasma frequency is 5.70 eV for the majority spin and 2.19 eV for the minority spin, which add in squares. In these sums the two spins have 0.14 and 0.88 states per eV and atom, with root-mean-square velocities of 9.73 and 1.50 × 10⁵ m/s. With one relaxation time, the current's spin polarisation is 74%, in favour of the majority spin."]}, "run_times": {"this_property": ["r²SCAN single point with band energies, 7 runs (5 atoms, 2,048 k-points, spin-polarised): from 12 s (bands at 181 k-points) to 18 s (bands at 537 k-points) on 16 vCPUs (AMD EPYC), summing to 96 s.", "BoltzTraP2, band interpolation and Boltzmann transport, 3 runs (5 atoms): from 27 s (11 bands, 181 irreducible k-points) to 33 s (12 bands, 1,352 irreducible k-points) on 4 vCPUs (AMD EPYC), summing to 91 s.", "Together these used 32 vCPU-minutes."]}}